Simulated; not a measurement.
{"formula": "ZrO2", "space_group": "Pnma", "property": "effective masses", "method": {"name": "r²SCAN without spin–orbit coupling or phonons, as the bare bands' conductivity masses, averaged over each edge's carriers at 300 K", "program": "The DFT code and BoltzTraP2 26.3.1", "known_error": "In our tests against HSE06 with spin–orbit coupling, r²SCAN's mean masses were 8% off for the electrons of 12 semiconductors and 13% off for the holes of nine, which were mostly too light."}, "notes": ["A carrier's mass is the harmonic mean over directions.", "The distance to the next band is the least at one k-point, among the states within 0.1 eV of the edge.", "The remaining notes are on the crystal's structure and ground state.", "The gap in r²SCAN is typically 20 to 30% too narrow, by our tests."], "structure": {"cell": {"a": 10.593, "b": 3.491, "c": 3.836}, "sites": [["Zr", "4c", 0.134, 0.25, 0.086], ["O", "4c", 0.2173, 0.25, 0.595], ["O", "4c", 0.4604, 0.25, 0.7077]], "relaxed_in": "r²SCAN", "starting_structure": "a calculated one from the Open Quantum Materials Database"}, "values": {"electron_mass_mₑ": 1.2, "electron_masses_by_direction_mₑ": {"along c": 0.81, "along b": 1.4, "along a": 1.6}, "electron_density_of_states_mass_mₑ": 1.2, "effective_density_of_conduction_states_at_300_K_per_cm3": 3.2e+19, "conduction_bottom_at": "Γ", "distance_to_the_next_conduction_band_eV": 0.27, "hole_mass_mₑ": 1.7, "hole_masses_by_direction_mₑ": {"along a": 1.1, "along b": 1.4, "along c": 12}, "hole_density_of_states_mass_mₑ": 2.8, "effective_density_of_valence_states_at_300_K_per_cm3": 1.1e+20, "valence_top_at": "Γ", "distance_to_the_next_valence_band_eV": 0.25}, "ground_state": {"method": "r²SCAN", "program": "dft", "energy_above_hull_meV_per_atom": 21, "magnetic_order": "none"}, "notes_on_the_results": {"notes": ["The remaining notes are on the crystal's structure and ground state.", "The crystal lies 21 meV per atom above another structure of this formula, a measured one (COD 2300296) in space group P2_1/c."]}, "run_times": {"this_property": ["r²SCAN single point with band energies, 3 runs (12 atoms, 72 k-points): from 6 s (bands at 1 k-point) to 12 s (bands at 80 k-points) on 4 vCPUs (AMD EPYC), summing to 26 s.", "r²SCAN single point with band energies, 4 runs (12 atoms, 72 k-points): from 9 s (bands at 285 k-points) to 13 s (bands at 246 k-points) on 16 vCPUs (AMD EPYC), summing to 40 s.", "BoltzTraP2, band interpolation and Boltzmann transport (12 atoms, 8 bands, 599 irreducible k-points): 39 s on 4 vCPUs (AMD EPYC).", "Together these used 15 vCPU-minutes."]}}